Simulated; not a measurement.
{"formula": "La2Sc2Ga2O", "space_group": "I4/mmm", "property": "electric field gradients and quadrupole couplings", "method": {"name": "r²SCAN", "program": "dft", "known_error": "In our tests on 74 crystals, 83 quadrupole couplings of various elements lay typically 10% from the measured ones, and within 25% four times in five, though small ones can be far off."}, "notes": ["The gradients are for atoms at rest. Vzz is the tensor's principal value of largest size. A coupling is the size of eQVzz/h, for the isotope's tabulated quadrupole moment Q (Stone, IAEA, INDC(NDS)-0833, 2021)."], "caution": "Some of these results are doubtful; see the notes after them.", "values": {"sites": {"La": {"Vzz_1e21_V_per_m2": 4.59, "asymmetry": 0.0, "isotope": "139La", "quadrupole_coupling_size_MHz": 22.8, "highest_NQR_line_MHz": 4.89}, "Sc": {"Vzz_1e21_V_per_m2": -1.59, "asymmetry": 0.43, "isotope": "45Sc", "quadrupole_coupling_size_MHz": 8.47, "highest_NQR_line_MHz": 1.78}, "Ga": {"Vzz_1e21_V_per_m2": 0.34, "asymmetry": 0.0, "Vzz_axis": "along c", "isotope": "69Ga", "quadrupole_coupling_size_MHz": 1.4, "highest_NQR_line_MHz": 0.699}, "O": {"Vzz_1e21_V_per_m2": 1.04, "asymmetry": 0.0, "isotope": "17O", "quadrupole_coupling_size_MHz": 0.645, "highest_NQR_line_MHz": 0.193}}}, "structure": {"cell": {"a": 4.393, "c": 16.34}, "sites": [["La", "4e", 0, 0, 0.1671], ["Sc", "4c", 0, 0.5, 0], ["Ga", "4e", 0, 0, 0.3788], ["O", "2a", 0, 0, 0]], "relaxed_in": "r²SCAN", "starting_structure": "a calculated one from the Alexandria database"}, "ground_state": {"method": "r²SCAN", "program": "dft", "energy_above_hull_meV_per_atom": 0, "magnetic_order": "none"}, "notes_on_the_results": {"notes": ["At Ga, a coarser mesh of k-points changes the gradient by 6%.", "By Löwdin's projections, Ga's p orbital along the axis of Vzz holds 0.97 electrons, and the two across it 0.89 each on average. These counts move charge from anions to cations, so they compare only between sites with like neighbours, and to about 0.03 electron. In our tests an imbalance of under 0.2 electron followed the gradient poorly.", "At La, Sc and O, a coarser mesh of k-points may change the gradient by up to a quarter, or by 0.04 × 10²¹ V/m² where it is small."]}, "run_times": {"this_property": ["r²SCAN single point with electric field gradients (7 atoms, 2,700 k-points): 15 s on 16 vCPUs (AMD EPYC).", "r²SCAN single point with electric field gradients (7 atoms, 1,200 k-points): 26 s on 4 vCPUs (AMD EPYC).", "r²SCAN single point (7 atoms, 576 k-points): 17 s on 4 vCPUs (AMD EPYC).", "Together these used 6.9 vCPU-minutes."]}}